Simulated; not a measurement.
{"formula": "Ba4SrGa5Sn", "space_group": "P-6m2", "property": "Mössbauer parameters", "of": {"nucleus": "119Sn"}, "method": {"name": "r²SCAN", "program": "dft", "known_error": "In our tests its isomer shifts missed 27 measured ones by 0.12 mm/s on average, and its splittings were typically a quarter off, and too large for tin(II)."}, "notes": ["The parameters are for atoms at rest. Velocities are for the γ ray of 23.87 keV. The splitting has the sign of eQVzz, for the excited level's tabulated quadrupole moment Q of −132 mb (Stone, IAEA, INDC(NDS)-0833, 2021).", "The isomer shift is against CaSnO₃ or SnO₂, from the density at the nucleus by a straight line that is fitted to the measured shifts of 27 sites. How well it ranks similar crystals hasn't been tested.", "Spin–orbit coupling is left out, which can move the gradients at and beside Sn. In our tests it moved some heavy elements' by next to nothing, and Bi's in Bi₂Se₃ by over half."], "values": {"sites": {"Sn": {"isomer_shift_mm_per_s": 1.88, "quadrupole_splitting_mm_per_s": 0.1, "Vzz_1e21_V_per_m2": -1.24, "asymmetry": 0, "Vzz_axis": "along c (towards a neighbouring Ba)"}}}, "structure": {"cell": {"a": 5.958, "c": 10.861}, "sites": [["Ba", "2g", 0, 0, 0.3302], ["Ba", "2h", "1/3", "2/3", 0.204], ["Sr", "1e", "2/3", "1/3", 0], ["Ga", "2i", "2/3", "1/3", 0.3269], ["Ga", "3k", 0.485, 0.515, 0.5], ["Sn", "1a", 0, 0, 0]], "relaxed_in": "r²SCAN", "starting_structure": "a calculated one from the Open Quantum Materials Database"}, "ground_state": {"method": "r²SCAN", "program": "dft", "energy_above_hull_meV_per_atom": 12, "magnetic_order": "none"}, "notes_on_the_results": {"notes": ["At Sn, a coarser mesh of k-points changes the quadrupole splitting by 0.01 mm/s.", "By Löwdin's projections, Sn's valence shell holds 1.38 s and 3.23 p electrons, of which the p orbital along the axis of Vzz holds 1.02 electrons, and the two across it 1.10 each on average. These counts move charge from anions to cations, so they compare only between sites with like neighbours, and to about 0.03 electron. In our tests an imbalance of under 0.2 electron followed the gradient poorly. In a few test crystals an s electron was worth about +3.6 mm/s of shift, and a p electron −0.4."]}, "run_times": {"this_property": ["r²SCAN single point with electric field gradients (11 atoms, 726 k-points): 19 s on 16 vCPUs (AMD EPYC).", "r²SCAN single point with electric field gradients (11 atoms, 405 k-points): 22 s on 4 vCPUs (AMD EPYC).", "r²SCAN single point (11 atoms, 405 k-points): 31 s on 4 vCPUs (AMD EPYC).", "Together these used 8.6 vCPU-minutes."]}}